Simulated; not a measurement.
{"formula": "Sr7Hf(BO3)6", "space_group": "R-3", "property": "point defect", "of": {"defect": "B vacancy"}, "method": {"name": "HSE06 supercell at one k-point, with the atoms held where r²SCAN left them after a search in PBEsol, and corrected for its size", "program": "VASP 6.6.1, with our DFT code for the band gap and the permittivities, and pydefect 0.10.1 for the correction"}, "notes": ["Charges from +3 to −3 were calculated, in a supercell of 64 atoms whose images lie 9.6 Å apart. There, at one mean-value k-point, away from Γ, VASP relaxed 44 defect structures with PBEsol, and then, with r²SCAN, the best at each charge that the defect held. A relaxation stops, often at its first step in the second functional, once it is predicted to gain under 4 meV more in the first or 8 meV in the second, and that gain is counted. One that runs out of steps may have up to 50 meV left. The size correction (after Kumagai and Oba) uses a static permittivity of 10.5 to 11.1 by axis.", "VASP then ran HSE06 on six of the defect's structures and on the perfect cell, with the atoms held. Those are the states that were stable in r²SCAN or might become so, and the hybrid hasn't tested any other charge. The valence-band top is the perfect cell's highest level, moved by r²SCAN's step from its k-point to the true top, and the gap of 6.1 eV is HSE06's by our DFT code. These values leave out spin–orbit coupling, which hardly changes the ground state's gap.", "Only the nearest neighbours are listed, so longer bonds may be left out.", "The remaining notes are on the crystal's structure and ground state.", "The gap in r²SCAN is typically 20 to 30% too narrow, by our tests."], "caution": "Some of these results are doubtful; see the notes after them.", "structure": {"cell": {"a": 12.497, "c": 9.413}, "sites": [["Sr", "3a", 0, 0, 0], ["Sr", "18f", 0.0406, 0.4628, 0.316], ["Hf", "3b", 0, 0, 0.5], ["B", "18f", 0.0553, 0.1988, 0.2429], ["O", "18f", 0.0067, 0.7428, 0.7992], ["O", "18f", 0.0399, 0.1561, 0.3844], ["O", "18f", 0.0475, 0.8669, 0.1581]], "relaxed_in": "r²SCAN", "starting_structure": "a calculated one from the Materials Cloud three-dimensional crystals database, as copied in the data set Massive Atomic Diversity"}, "values": {"host_band_gap_eV": 6.12, "stable_charges": [2, 1, 0, -1, -3], "transition_levels": [{"charges": "+2/+1", "above_valence_band_eV": 0.52, "below_conduction_band_eV": 5.61}, {"charges": "+1/0", "above_valence_band_eV": 1.56, "below_conduction_band_eV": 4.57}, {"charges": "0/-1", "above_valence_band_eV": 2.45, "below_conduction_band_eV": 3.67}, {"charges": "-1/-3", "above_valence_band_eV": 3.35, "below_conduction_band_eV": 2.78}]}, "ground_state": {"method": "r²SCAN", "program": "our DFT code", "energy_above_hull_meV_per_atom": 0, "magnetic_order": "none"}, "notes_on_the_results": {"notes": ["As the Fermi level rises through the gap, the defect's charge goes from +2 to +1, then 0, then −1, then −3. (+2/+1) lies 0.52 eV above the valence-band top and 5.61 eV below the conduction-band bottom. (+1/0) lies 1.56 eV above the valence-band top and 4.57 eV below the conduction-band bottom. (0/−1) lies 2.45 eV above the valence-band top and 3.67 eV below the conduction-band bottom. (−1/−3) lies 3.35 eV above the valence-band top and 2.78 eV below the conduction-band bottom. It takes more than one electron at once (negative U), and there the charge −2 lies 0.26 eV higher.", "Counting from the valence-band top, the study from r²SCAN's energies, in the same gap, has (+2/+1) at 0.61 eV; (+1/0) at 1.50 eV; (0/−1) at 2.37 eV; (−1/−3) at 3.18 eV.", "At a charge of −3, one O atom nearby moves 1.0 Å away from the site, and then has 4 Sr at 2.32 to 2.40 Å, 1 B at 2.70 Å and 1 O at 2.82 Å, while 2 other O atoms move 0.5 Å. At a charge of −1, its 3 nearest O (at first 1.36 to 1.41 Å away) move by up to 0.4 Å outwards and 0.3 Å inwards, and two O have formed a bond of 1.51 Å. At a charge of 0, with one unpaired electron and 97% of the atoms' spin on two O, its 3 nearest O (at first 1.36 to 1.41 Å away) move by up to 0.2 Å outwards and 0.3 Å inwards, and two O have formed a bond of 1.34 Å. At a charge of +1, one O atom nearby moves 1.0 Å towards the site, and then has 2 O at 1.44 to 1.48 Å, while one other O atom moves 0.6 Å. At a charge of +2, with one unpaired electron and 97% of the atoms' spin on three O, one O atom nearby moves 1.1 Å, into the empty site, and then has 2 O at 1.35 to 1.39 Å, while one other O atom moves 0.7 Å.", "At a charge of +2, HSE06 leaves a force of 1.5 eV/Å, net of any in the perfect cell, on an atom, so that state might gain up to some tenths of an eV by relaxing.", "At a charge of +3 and −1 at least one starting structure didn't settle, or rearranged the whole cell, and is left out. At a charge of −1 or above, the vacancy's holes can bond the anions around it in many ways. So further starting structures brought those anions together, or moved one towards the empty site. The most promising new structures, if any, were also relaxed in r²SCAN, and count where it finds them clearly lower. A still lower one isn't ruled out.", "In the study in r²SCAN, the last hole at a charge of +2 is bound hardly more deeply, if at all, than one that traps itself in the perfect crystal, which gains 1.04 eV with its self-interaction avoided. So it may belong or pass to the host, and that charge may not be stable. HSE06 often makes so wide a gap too narrow, by a few tenths of an eV or, in the widest, by over 2 eV, so levels may lie further from one edge or both than is given, and one just inside the true gap may be missed."], "on_the_method": {"known_error": "This sort of defect wasn't checked systematically, but donors' levels deeper than 0.1 eV were 0.3 eV from measured ones on average, and anion vacancies' 0.5 eV."}}, "run_times": {"this_property": ["Our DFT code, HSE06 single point with band energies (32 atoms, 3×3×3 k-mesh, bands at 1 k-point): 1.9 min on 16 vCPUs (AMD EPYC).", "Our DFT code, r²SCAN single point with band energies (32 atoms, 54 k-points, bands at 4 k-points): 10 s on 16 vCPUs (AMD EPYC).", "Our DFT code, r²SCAN DFPT Γ-point phonons, permittivity and Born charges with their ground state (32 atoms, 3×3×3 k-mesh, further k-points of its own for the field's response): 76 s on 16 vCPUs (AMD EPYC).", "pydefect, finite-size charge corrections, 50 runs: 2 to 4 s each on 4 vCPUs (AMD EPYC), summing to 2.0 min.", "Its runs, timed or not, include those on the perfect crystal, and the semilocal search for the defect's structures."]}}